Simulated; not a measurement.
{"formula": "SrBiCr2O6", "space_group": "P1", "property": "effective masses", "method": {"name": "r²SCAN+U without spin–orbit coupling or phonons, as the bare bands' conductivity masses, averaged over each edge's carriers at 300 K", "program": "The DFT code and BoltzTraP2 26.3.1"}, "notes": ["A carrier's mass is the harmonic mean over directions.", "The distance to the next band is the least at one k-point, among the states within 0.1 eV of the edge.", "Spin–orbit coupling on its heavy atoms can change the masses markedly.", "The moments are held in their order, which a real crystal may have lost at 300 K. Another order, even of nearly the same energy, can halve or double a heavy mass.", "These masses can depend strongly on the U, and with the same U two codes differed by a quarter in one of our tests. Real carriers in such a crystal may hop as small polarons, which are left out.", "The remaining notes are on the crystal's structure and ground state.", "In our tests on oxides, the gap in r²SCAN with a U missed measured ones by 0.5 eV on average, and was about as often too wide as too narrow.", "r²SCAN+U can choose the wrong magnetic order, or give one to a crystal that really has none.", "With a U, an order of the d orbitals can distort a crystal far more than it really does."], "caution": "Some of these results are doubtful; see the notes after them.", "structure": {"cell": {"a": 5.424, "b": 5.447, "c": 5.48, "alpha": 119.68, "beta": 119.13, "gamma": 90.44}, "sites": [["Sr", "1a", 0, 0, 0], ["Bi", "1a", 0.5302, 0.4714, 0.9632], ["Cr", "1a", 0.2438, 0.7559, 0.5099], ["Cr", "1a", 0.7504, 0.2566, 0.502], ["O", "1a", 0.0343, 0.5126, 0.567], ["O", "1a", 0.4506, 0.0344, 0.4892], ["O", "1a", 0.5037, 0.0704, 0.0135], ["O", "1a", 0.5326, 0.5421, 0.5657], ["O", "1a", 0.933, 0.9634, 0.4599], ["O", "1a", 0.9643, 0.4667, 0.0115]], "relaxed_in": "r²SCAN+U (U = 1 eV on Cr)", "starting_structure": "a calculated one from the Alexandria database"}, "values": {"electron_mass_mₑ": 4.5, "electron_masses_by_direction_mₑ": {"at 5° from [110]": 2.0, "at 22° from [1−10]": 8.5, "at 22° from the normal to the ab plane": 19}, "electron_density_of_states_mass_mₑ": 6.7, "effective_density_of_conduction_states_at_300_K_per_cm3": 4.3e+20, "distance_to_the_next_conduction_band_of_its_spin_eV": 1.75, "hole_mass_mₑ": 3.4, "hole_masses_by_direction_mₑ": {"at 21° from b": 2.0, "at 20° from the normal to the bc plane": 3.5, "at 23° from [011]": 9.2}, "hole_density_of_states_mass_mₑ": 5.0, "effective_density_of_valence_states_at_300_K_per_cm3": 2.8e+20, "distance_to_the_next_valence_band_of_its_spin_eV": 0.05}, "ground_state": {"method": "r²SCAN+U", "program": "dft", "energy_above_hull_meV_per_atom": 40, "magnetic_order": "antiferromagnetic", "kind_of_order_is_decided_in_this_method": false}, "notes_on_the_results": {"notes": ["The gap of these bands, 0.33 eV, is well under HSE06's, 1.68, but HSE06 can overstate the gaps of such compounds, so either may be the nearer.", "The real crystal may be a metal, without these band edges.", "The magnetic cell is twice as large as the crystal's primitive cell. That folds the bands, so the next band can be the same one, brought from another wavevector.", "The remaining notes are on the crystal's structure and ground state.", "The crystal's relaxation began in space group R3 with 10 atoms in the primitive cell, and didn't keep that symmetry.", "Against the structure on which the magnetic orders were first compared, the lowest one's relaxation strains the crystal by up to 1.5% and shifts atoms by up to 0.13 Å."], "on_the_method": {"known_error": "We have no test on magnets or on bands as narrow as its electrons' and holes', whose masses depend strongly on the functional and the U, and whose real carriers often hop as small polarons."}}, "run_times": {"this_property": ["r²SCAN+U single point with band energies, 6 runs (20 atoms, 168 k-points, spin-polarised): from 96 s (bands at 110 k-points) to 4.2 min (bands at 305 k-points) on 16 vCPUs (Intel Xeon), summing to 17 min.", "BoltzTraP2, band interpolation and Boltzmann transport (20 atoms, 10 bands, 644 irreducible k-points): 9 s on 4 vCPUs (Intel Xeon).", "Together these used 4.6 vCPU-hours."]}}